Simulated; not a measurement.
{"series": "Capture at the levels of Hf_Al in α-Al₂O₃", "what_changes": "the charge", "about": "These values are gathered from the members' own records, and the series may have further members that aren't given here. A pair of members is compared in the methods that have both. The methods disagree on it if two put it in opposite orders, each by more than any stated margin, and it's otherwise too close to tell if one is within that margin. Signs are counted likewise. A percentage is null where the mean size is within the margin. Agreement between methods doesn't show that they're right.", "quantities": [{"quantity": "the level above the valence band, in eV", "methods_and_checks": ["DFT, in supercells of 120 to 224 sites, with the screened hybrid HSE06, r²SCAN with 1/ε∞ of exact exchange (DD-r²SCAN), the middle-range hybrid HISS and plain r²SCAN. Each has its own band edges and its own curves, along the line between the two charges' minima. A small v is a vacancy. HSE06's levels passed their lab check, missing 55 measured ones, mostly in Si, Ge and GaN, by 0.13 eV on average (10% of the gap), while HISS's and r²SCAN's failed it. HSE06's differences within a host missed by 0.14 eV, nearly their own mean size, its only three in oxides were about 0.4 eV too shallow, and no gate oxide or silicon nitride was checked."], "members": [{"member": "(+1/0)", "HSE06": 6.78, "DD-r²SCAN": 7.79, "HISS": 7.44, "r²SCAN": 5.95}, {"member": "(0/-1)", "note": "Its own record has further notes.", "HSE06": 7.41, "DD-r²SCAN": 8.71, "HISS": 8.25, "r²SCAN": 6.69}, {"member": "(-1/-2)", "note": "It's outside the gap in r²SCAN.", "HSE06": 7.96, "DD-r²SCAN": 9.1, "HISS": 8.74, "r²SCAN": 7.17}], "agreement": {"margin": 0.03, "all methods": {"on_each_member's_sign": {"agree": 3, "disagree": 0}, "on_each_pair's_order": {"agree": 3, "disagree": 0}}, "DD-r²SCAN against HSE06": {"on_each_member's_sign": {"agree": 3, "disagree": 0}, "on_each_pair's_order": {"agree": 3, "disagree": 0}, "mean_difference": 1.15, "mean_absolute_difference_as_percent_of_the_mean_size": 15.6, "mean_absolute_difference_in_changes_between_members_as_percent_of_their_mean_size": 24.6}, "HISS against HSE06": {"on_each_member's_sign": {"agree": 3, "disagree": 0}, "on_each_pair's_order": {"agree": 3, "disagree": 0}, "mean_difference": 0.76, "mean_absolute_difference_as_percent_of_the_mean_size": 10.3, "mean_absolute_difference_in_changes_between_members_as_percent_of_their_mean_size": 15.3}, "r²SCAN against HSE06": {"on_each_member's_sign": {"agree": 3, "disagree": 0}, "on_each_pair's_order": {"agree": 3, "disagree": 0}, "mean_difference": -0.78, "mean_absolute_difference_as_percent_of_the_mean_size": 10.6, "mean_absolute_difference_in_changes_between_members_as_percent_of_their_mean_size": 9.3}}}, {"quantity": "the mean of the two charges' relaxation energies, in eV", "methods_and_checks": ["DFT, in supercells of 120 to 224 sites, with the screened hybrid HSE06, r²SCAN with 1/ε∞ of exact exchange (DD-r²SCAN), the middle-range hybrid HISS and plain r²SCAN. Each has its own band edges and its own curves, along the line between the two charges' minima. A small v is a vacancy. These missed their lab check: 20 in HSE06, mostly in GaN, were too large by 0.17 eV on average (53% of their mean), as an offset and not a factor, though changes within a host were good to 28%."], "members": [{"member": "(+1/0)", "HSE06": 1.11, "DD-r²SCAN": 1.16, "HISS": 1.16, "r²SCAN": 1.09}, {"member": "(0/-1)", "note": "Its own record has further notes. In HSE06 and r²SCAN the relaxation energy of Hf_Al(-1) is from a calculated point that the curves leave out, where the carrier has partly spread.", "HSE06": 2.15, "DD-r²SCAN": 2.38, "HISS": 2.36}, {"member": "(-1/-2)", "note": "r²SCAN's rests on an extended curve.", "HSE06": 1.28, "DD-r²SCAN": 1.36, "HISS": 1.32, "r²SCAN": 1.33}]}, {"quantity": "the classical barrier to capturing an electron, in eV, where the level is in the gap and the curves give one under 2.5", "methods_and_checks": ["DFT, in supercells of 120 to 224 sites, with the screened hybrid HSE06, r²SCAN with 1/ε∞ of exact exchange (DD-r²SCAN), the middle-range hybrid HISS and plain r²SCAN. Each has its own band edges and its own curves, along the line between the two charges' minima. A small v is a vacancy. These missed their lab check: half of 16 in HSE06 were 0.12 to 2.3 eV where the measured activation energy is under 0.09, so a high one doesn't show that the real capture is slow."], "members": [{"member": "(+1/0)", "note": "HSE06's, DD-r²SCAN's and r²SCAN's rest on an extended curve.", "HSE06": 0.01, "r²SCAN": 0.0}, {"member": "(0/-1)", "note": "Its own record has further notes."}, {"member": "(-1/-2)", "DD-r²SCAN": 0.01, "HISS": 0.06}]}]}